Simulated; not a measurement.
{"formula": "TiTa5Sn2", "space_group": "P-4m2", "property": "relaxed structure and formation energy", "method": {"name": "r²SCAN", "program": "dft", "known_error": "On alloys and other crystals with few anions or none in our tests, it missed measured formation enthalpies by 0.05 eV per atom and volumes by 1.5% on average. Its competing phases and elements may have used any of our builds. Put on one zero, their energies agreed within 0.13 meV per atom in nine of ten, but about one magnetic run in fifty ended in another state."}, "notes": ["A learned potential took the relaxation's first steps, and DFT finished it. No distortion of lower symmetry was looked for, except any that an order of spins or orbitals brings, so the crystal may be unstable against one.", "The values with spin–orbit coupling rest on a further run, with no atom moved and the spins started along c. All the others leave it out.", "The hull is built from a list of measured and predicted phases of these elements, in the same method. Most of those were relaxed by a learned potential and then loosely by DFT, which in a few left the potential's cell as it was.", "In our tests the cohesive energies of 22 transition metals missed by 0.4 eV per atom on average, and a compound carries its elements' errors in proportion.", "The states at the Fermi level are averaged over about 0.1 eV.", "A label such as Ta1 counts that element's sites, in the structure's order.", "The formation energy is relative to ω-Ti (lower in r²SCAN than its usual form), bcc Ta and grey Sn.", "Our list of phases has no other structure of this formula, so none was compared.", "r²SCAN puts grey tin, the reference for Sn, about 0.1 eV per atom too far below white tin, the metal (against the real difference in Mehl et al., arXiv:2010.07168). So a metal's formation energy can be about 0.1 eV too high for each Sn atom, as our fit to measured intermetallics also finds, with a wide scatter. That changes its energy above the hull only where elemental Sn is a competing phase."], "caution": "Some of these results are doubtful; see the notes after them.", "structure": {"cell": {"a": 5.29, "c": 5.272}, "sites": [["Ti", "1a", 0, 0, 0], ["Ta", "1d", 0, 0, 0.5], ["Ta", "4k", 0.25, 0.5, 0.2591], ["Sn", "2g", 0, 0.5, 0.7588]], "relaxed_in": "r²SCAN", "before_relaxation": {"source": "a calculated one from the Open Quantum Materials Database", "space_group": "P-4m2", "cell": {"a": 5.315, "c": 5.272}, "sites": [["Ti", "1a", 0, 0, 0], ["Ta", "1d", 0, 0, 0.5], ["Ta", "4k", 0.2505, 0.5, 0.2579], ["Sn", "2g", 0, 0.5, 0.7591]]}}, "values": {"formation_energy_eV_per_atom": -0.11, "energy_above_hull_meV_per_atom": 52, "cohesive_energy_eV_per_atom": 6.48, "band_gap_eV": 0.0, "states_at_fermi_level_per_eV_per_atom": 1.11, "unenhanced_sommerfeld_coefficient_mJ_per_K2_per_mol_of_atoms": 2.61, "density_g_per_cm3": 13.39, "volume_Å3_per_atom": 18.44, "magnetic_order": "antiferromagnetic", "kind_of_order_is_decided_in_this_method": true, "net_moment_μB_per_formula_unit": 0.0, "formation_energy_with_spin_orbit_eV_per_atom": -0.115, "band_gap_with_spin_orbit_eV": 0.0, "states_at_fermi_level_with_spin_orbit_per_eV_per_atom": 1.13, "dimensions_of_bonding": 3, "is_polar": false, "nearest_neighbours_Å": {"Ta–Ta": 2.64, "Ti–Ta": 2.64, "Ti–Sn": 2.93}, "neighbours": {"Ti": "10 Ta (2 at 2.64 and 8 at 3.26 Å) and 4 Sn at 2.93 Å", "Ta1": "2 Ti at 2.64 Å (180° apart), 4 Sn at 2.98 Å and 8 Ta at 3.22 Å", "Ta2": "8 Ta (2 at 2.64 to 2.65 and 6 at 3.15 to 3.31 Å), 4 Sn (2 at 2.95 and 2 at 2.96 Å) and 2 Ti at 3.26 Å", "Sn": "2 Ti at 2.93 Å and 10 Ta (4 at 2.95, 4 at 2.96 and 2 at 2.98 Å) [icosahedron]"}, "lowest_mixture_of_other_formulas": [{"formula": "Ta13Sn3", "space_group": "Pmmm", "share_of_atoms": 0.769, "formation_energy_eV_per_atom": -0.091, "structure_is_from": "our own calculations"}, {"formula": "Ti6Sn5", "space_group": "P6_3/mmc", "share_of_atoms": 0.225, "formation_energy_eV_per_atom": -0.397, "structure_is_from": "the Materials Project"}, {"formula": "Ti2Sn3", "space_group": "Cmce", "share_of_atoms": 0.006, "formation_energy_eV_per_atom": -0.303, "structure_is_from": "the Materials Project"}], "energy_above_that_mixture_meV_per_atom": 52}, "notes_on_the_results": {"notes": ["DFT often gives a metal weak moments that the real one lacks, so this one's may not be real."]}, "run_times": {"relaxation_and_ground_state": ["The learned potential PET-MAD, first guess at the structure, which DFT may not use (8 atoms): 18 s on 4 vCPUs (AMD EPYC).", "r²SCAN single point, 14 runs: from 9 s (8 atoms, 250 k-points, light settings) to 58 s (16 atoms, 128 k-points, spin-polarised, light settings) on 4 vCPUs (AMD EPYC), summing to 4.7 min.", "r²SCAN single point, 3 runs (16 atoms, spin-polarised): from 16 s (5×5×5 k-mesh, light settings) to 31 s (300 k-points) on 16 vCPUs, summing to 69 s.", "r²SCAN relaxation, 5 runs (spin-polarised): from 15 s (8 atoms, 250 k-points, 4 steps) to 44 s (16 atoms, 300 k-points, 4 steps) on 16 vCPUs (AMD EPYC), summing to 1.8 min.", "r²SCAN single point with band energies (16 atoms, 300 k-points, bands at 94 k-points, spin-polarised): 42 s on 16 vCPUs (Intel Xeon).", "r²SCAN single point with density of states (16 atoms, 75 k-points, 600-point k-mesh for the density of states, spin-polarised): 24 s on 16 vCPUs (AMD EPYC).", "r²SCAN+SOC single point with density of states (16 atoms, 75 k-points, 600-point k-mesh for the density of states): 45 s on 16 vCPUs (AMD EPYC).", "Together these used 97 vCPU-minutes."]}}